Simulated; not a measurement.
{"material": "A monolayer of Ga₂Se₃, of α-In₂Se₃'s type, at +2% biaxial strain", "series": ["A monolayer of Ga₂Se₃: the biaxial strain changes"], "method": "Plane-wave PAW DFT in VASP, with static nuclei and a dipole correction, for a free-standing layer. It's relaxed in r²SCAN+rVV10 at 600 eV and 9×9 k-points, and everything is relaxed again in each of r²SCAN, PBEsol and LDA. The strain is from each method's own relaxed lattice (positive is tensile), and is held. No larger cell was tried, so an antipolar or other form could lie lower. HSE06 gives single points on the r²SCAN+rVV10 structures, at 350 eV and 9×9 k-points. Levels are generalised Kohn–Sham ones, on the mesh and the lines of symmetry, or for HSE06 on its mesh and at the main method's edges and valleys. Spin–orbit coupling is left out unless it's named, and starts with spin were tried in r²SCAN+rVV10. The layer's type of structure is assumed, and it may never have been made in that form. The polar form is tested by shaking it and relaxing it again without symmetry, in one cell. A reversal is the same in every cell, on the polar form's lattice. Its path is a climbing-image elastic band without symmetry, by way of the lowest of several forms that lie midway between the polarities. Any other of those that lies under that band's top gets a band too, and the lowest top, to within 1%, is the barrier. It's tested for a lower way beside it, by its curvatures or, if it's a midway form, by a shake. HSE06's barrier is the summit of a curve through its energies and slopes at every point of r²SCAN+rVV10's path, and not its own saddle's. Real layers switch by nuclei and moving walls, so the barrier gives no coercive field or Curie temperature. The FFT grids are set by hand, so that compared runs share them, and VASP warns wherever one is under its accurate size.", "definitions": "The cell is hexagonal, with 5 atoms. In the polar form the planes are stacked as AbBcA from the bottom, so that the lower metal is fourfold and the upper one sixfold, and reversal swaps those. The polar shift is the middle anion's height over the metals' mean. A metal counts as sixfold if its second distance to that anion is under 1.38 times its first, unless both metals' are over 1.3 times and they have slid over 0.3 of the lattice constant from the stacking AbCaB. The potential's step is the electrostatic potential in the vacuum above less that below, and so is positive where the dipole points up. An electron's vacuum level is that much higher below than above. The polarisation is the dipole per area, which is ε₀ times the step. The barrier is the top of the path over the polar form, with that form's lattice held.", "known_errors": ["Against measurements, r²SCAN+rVV10's mean absolute error, as a share of their mean, is 0.4% for lattice constants (16 values; 8% in changes between like cases, with 15 of 16 the right way; mark met); 21% for polar displacements in the types of NbOI₂ and CuInP₂S₆ (8 values, mostly too low; 33% in changes between like cases, with 5 of 5 the right way; mark missed); 5% for the metals' pairing in NbOI₂'s type (3 values, mostly too high; 16% in changes between like cases, with 3 of 3 the right way; mark met); and it's right on whether one cell is polar, antipolar or centred for 17 of 17 compounds (mark met). The marks are our own, and were set beforehand. Nearly all those measurements are of bulk crystals, and some at room temperature. They don't include the lattices of SnS, SnSe, GeS or GeSe, on which the methods differ far more.", "Polarisations and barriers weren't checked against measurements. In an early sample of these monolayers, r²SCAN+rVV10's barriers differ from the RPA's by 4.6% (4 cases, mostly above, and 8% at worst). A barrier depends steeply on the lattice. Repeats with other shakes and four times the search found no lower form, and moved the relaxed barriers by up to 0.2 meV a cell in SnS, GeSe and In₂Se₃, and 2.5 meV (0.9%) in CuInP₂S₆.", "In an early sample, Quantum ESPRESSO differs from VASP by 0.1% (2 cases, mostly below, and 0.8% at worst) in the polarisation, and 3.0% (2 cases, and 47% at worst) in the barrier. Each such percentage is the sum of the differences' sizes over the sum of the values'. A later case can differ by more than the sample's worst.", "Band edges and gaps weren't checked against measurements. These methods' gaps, HSE06's included, are usually under a free layer's quasiparticle gap."], "verdict": {"r²SCAN+rVV10": "The polar form is a local minimum.", "r²SCAN": "The polar form is a local minimum.", "PBEsol": "The polar form is a local minimum.", "LDA": "The polar form is a local minimum.", "methods_agree_on_whether_it_has_a_stable_polar_form": "yes", "lower_forms": "Another form, listed below or met on the path of reversal, lies under it by at least 3 meV a cell in r²SCAN+rVV10 and 26 meV a cell in r²SCAN."}, "form_relaxed_from_a_polar_start": {"r²SCAN+rVV10": {"lattice_A": [3.852], "thickness_A": 6.22, "polar_shift_A": 0.37}, "r²SCAN": {"lattice_A": [3.869], "thickness_A": 6.22, "polar_shift_A": 0.371}, "PBEsol": {"lattice_A": [3.846], "thickness_A": 6.23, "polar_shift_A": 0.388}, "LDA": {"lattice_A": [3.81], "thickness_A": 6.18, "polar_shift_A": 0.385}, "r²SCAN+rVV10_bonds_A": ["Ga: 1 Se at 2.33, 3 Se at 2.48", "Ga: 3 Se at 2.53, 3 Se at 2.73"], "tension_along_x_and_y_N_per_m": {"r²SCAN+rVV10": [2.52, 2.52], "r²SCAN": [2.46, 2.46], "PBEsol": [2.28, 2.28], "LDA": [2.42, 2.42]}, "polarisation_pC_per_m": {"r²SCAN+rVV10": -10.85, "r²SCAN": -10.64, "PBEsol": -9.99, "LDA": -10.29, "HSE06": -11.23}, "potential's_step_V": {"r²SCAN+rVV10": -1.226, "r²SCAN": -1.202, "PBEsol": -1.128, "LDA": -1.163, "HSE06": -1.268}, "gap_eV": {"r²SCAN+rVV10": 1.305, "r²SCAN": 1.276, "PBEsol": 0.879, "PBEsol with spin–orbit coupling": 0.872, "LDA": 0.861, "HSE06": 1.695}, "valence_and_conduction_edges_against_the_vacuum_above_eV": {"r²SCAN+rVV10": [-6.51, -5.205], "r²SCAN": [-6.508, -5.233], "PBEsol": [-6.165, -5.286], "PBEsol with spin–orbit coupling": [-6.149, -5.277], "LDA": [-6.323, -5.462], "HSE06": [-6.768, -5.073]}, "their_places": {"r²SCAN+rVV10": ["0.33 of the way from Γ to M", "Γ"], "PBEsol with spin–orbit coupling": ["0.33 of the way from Γ to M", "Γ"], "HSE06": ["0.33 of the way from Γ to M", "Γ"]}}, "other_forms'_energies_on_that_lattice_meV_per_cell": {"with sixfold metals and the middle anion centred (AbCaB)": {"r²SCAN+rVV10": 553.69, "r²SCAN": 609.72, "PBEsol": 441.48, "LDA": 426.24, "HSE06": 611.65}, "with both metals fourfold": {"r²SCAN+rVV10": -3.08, "r²SCAN": -25.63, "PBEsol": 52.4, "LDA": 64.95}, "polar, but stacked as AbBaC": {"r²SCAN+rVV10": 5.04, "r²SCAN": 4.49, "PBEsol": 6.99, "LDA": 8.23}}, "reversal_with_the_lattice_held": {"barrier_meV_per_cell": {"r²SCAN+rVV10": 22.14, "r²SCAN": 15.72, "PBEsol": 58.82, "LDA": 69.24, "HSE06": 12.03}, "deeper_well": "In r²SCAN+rVV10, r²SCAN and HSE06 this path passes through a deeper well, out of which the climb is greater than the barrier.", "methods_agree_that_the_top_is_above_the_polar_form": "yes", "route": {"r²SCAN+rVV10": "By the form with both metals fourfold, with a top on each side of that.", "r²SCAN": "By the form with both metals fourfold, with a top on each side of that.", "PBEsol": "By the form with both metals fourfold, with a top on each side of that.", "LDA": "By the form with both metals fourfold, with a top on each side of that."}, "r²SCAN+rVV10_path": {"note": "The second half is the first one's image.", "distance_over_all_atoms_A": [0.0, 0.29, 0.58, 0.88, 1.13, 1.48, 1.74, 2.04, 2.33], "energy_meV_per_cell": [0.0, 4.0, 12.8, 20.9, 22.1, 14.4, 6.6, -0.4, -3.1], "HSE06_energy_meV_per_cell": [0.0, 3.4, 9.4, 12.0, 9.3, -0.5, -8.3, -14.4, -16.7], "polar_shift_A": [0.37, 0.36, 0.33, 0.29, 0.24, 0.17, 0.11, 0.05, 0.0], "potential's_step_V": [-1.23, -1.19, -1.08, -0.91, -0.73, -0.5, -0.35, -0.17, 0.0], "bonds_at_the_top_A": ["Ga: 1 Se at 2.32, 2 Se at 2.47, 1 Se at 2.49", "Ga: 1 Se at 2.43, 1 Se at 2.49, 2 Se at 2.53, 2 Se at 3.11"], "largest_force_left_at_the_top_eV_per_A": 0.013}}, "r²SCAN+rVV10_structure_relaxed_from_a_polar_start": {"cell_A": [[3.3356, -1.9258, 0.0], [3.3356, 1.9258, 0.0], [0.0, 0.0, 21.0]], "fractional_positions": {"Se": "0.0000 0.0000 0.3519; 0.3333 0.3333 0.5151; 0.0000 0.0000 0.6481", "Ga": "0.3333 0.3333 0.4043; 0.6667 0.6667 0.5906"}}, "run_times": ["r²SCAN+rVV10 relaxation in VASP, 5 runs (5 atoms): 165 to 680 s each on 8 vCPUs (AMD EPYC).", "r²SCAN+rVV10 single point and bands in VASP (5 atoms): 142 s on 16 vCPUs (AMD EPYC).", "r²SCAN+rVV10 relaxation in VASP, 7 runs (5 atoms): 346 to 1,854 s each on 16 vCPUs (AMD EPYC, Intel Xeon).", "r²SCAN+rVV10 elastic band in VASP, 2 runs (5 atoms): 1,835 to 2,018 s each on 32 vCPUs (AMD EPYC, Intel Xeon).", "r²SCAN relaxation in VASP, 4 runs (5 atoms): 107 to 256 s each on 8 vCPUs (AMD EPYC, Intel Xeon).", "r²SCAN single point and bands in VASP (5 atoms): 107 s on 16 vCPUs (AMD EPYC).", "r²SCAN relaxation in VASP, 6 runs (5 atoms): 283 to 1,152 s each on 16 vCPUs (AMD EPYC).", "r²SCAN elastic band in VASP, 2 runs (5 atoms): 1,231 to 2,054 s each on 32 vCPUs (Intel Xeon).", "PBEsol relaxation in VASP, 10 runs (5 atoms): 30 to 458 s each on 8 vCPUs (AMD EPYC, Intel Xeon).", "PBEsol single point and bands in VASP (5 atoms): 60 s on 8 vCPUs (Intel Xeon).", "PBEsol single point and bands with spin–orbit coupling in VASP (5 atoms): 225 s on 16 vCPUs (AMD EPYC).", "PBEsol elastic band in VASP (5 atoms): 1,019 s on 32 vCPUs (AMD EPYC).", "LDA relaxation in VASP, 10 runs (5 atoms): 28 to 392 s each on 8 vCPUs (AMD EPYC, Intel Xeon).", "LDA single point and bands in VASP (5 atoms): 51 s on 8 vCPUs (AMD EPYC).", "LDA elastic band in VASP (5 atoms): 1,079 s on 32 vCPUs (AMD EPYC).", "HSE06 single point in VASP, 11 runs (5 atoms): 309 to 1,257 s each on 32 vCPUs (AMD EPYC, Intel Xeon).", "r²SCAN+rVV10 single points with spin in VASP (5 atoms): 456 s on 16 vCPUs (AMD EPYC).", "r²SCAN+rVV10 single points with spin in VASP (5 atoms): 476 s on 8 vCPUs (AMD EPYC)."]}